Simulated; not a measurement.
{"material": "amorphous SiO₂/largely crystalline HfO₂ with an oxide layer of 50% Gd and 50% Sm", "family": "dipole layers between amorphous silica and largely crystalline hafnia", "design": {"dopant": "Sm", "codopant": "Gd", "share": 50}, "added_cations_1e14_per_cm2": {"Gd": 3.63, "Sm": 3.63}, "method": "Learned potentials made this structure. NEP89 quenched the two films, and PET-MAD relaxed them, and then, with every mass set to 25 u, melted the middle of the stack at 5000 K, held it at 3200 K for 4.5 ps, cooled it to 1400 K in 9 ps and then to 100 K, and relaxed it. r²SCAN in VASP at 420 eV (PAW, Γ point, dipole correction) then relaxed it for up to 12 steps, towards 0.12 eV/Å. Atoms tagged 0 stayed where the potentials put them, and those tagged 2 moved as one body. A threshold shift is the vacuum step of a blank, which is the same stack with a layer of HfO₂, less this stack's. The learned potential is poor for open 4f shells, so it melted Y in place of Gd, and only the DFT relaxation tells the two apart. There Gd is trivalent, with its 4f electrons held in the core, so their levels are left out of the gap. The learned potential is poor for open 4f shells, so it melted Y in place of Sm, and only the DFT relaxation tells the two apart. There Sm is trivalent, with its 4f electrons held in the core, so their levels are left out of the gap. Our DFT code has no PAW file of Eu, Gd or Yb with 4f in the core, so VASP calculated these cells. The undoped ones are our DFT code's.", "check_against_measurements": "This method missed its check: for six elements, differences between mean shifts were 0.32 V off, where 0.25 was allowed and predicting no change gives 0.44. That supports a large change's direction, and not its size. The other quantities are unchecked. Measured with Gd alone, in other stacks: about −0.35 V from a cap of unknown dose, though +0.11 V without the gate's silicon overlayer (Caraveo-Frescas et al., Applied Physics Letters, 2012). No measured shift was compared for Sm.", "limits": "There is no silicon channel, gate metal or fixed charge, and the layer was put at the interface by hand. The potentials have no explicit long-range electrostatics. PET-MAD's energies favour large dipoles more than r²SCAN's do, so it probably exaggerates differences between layers. The slab's free faces can set its gap. The melt's height is fixed by an assumed volume for each oxide, which the added thickness mostly repeats.", "note": "This is one small glass. Its step scatters from glass to glass by 0.6 to 1.2 V, depending on the layer, so only the mean of many is a prediction. A state's shares are of its weight inside VASP's PAW spheres, and another division would give other shares.", "caution": "Some of these results are doubtful; see the notes after them.", "zero_of_the_shifts": "The blank only adds HfO₂ to HfO₂, which should shift nothing, yet its vacuum step lies 0.26 ± 0.05 V from that of the stack with no layer, for an unknown cause. So the zero of these shifts is unsure by about that much, and those from the blank were mostly more negative than the measured ones.", "threshold_shift_of_all_cells_V": {"mean": -0.564, "standard_error": 0.083, "cells": 127, "mean_from_the_stack_with_no_layer": -0.296}, "r2SCAN": {"vacuum_step_hafnia_less_silica_eV": -0.669, "slab_gap_eV": 4.238, "highest_filled_state_shares": {"O": 0.91, "Si": 0.0, "Hf": 0.04, "Gd": 0.01, "Sm": 0.04}, "lowest_empty_state_shares": {"O": 0.23, "Si": 0.02, "Hf": 0.56, "Gd": 0.07, "Sm": 0.13}, "threshold_shift_V": -0.347, "largest_force_left_eV_per_angstrom": 0.374, "dopants": {"Gd": {"effective_coordination_number": 5.6, "oxygen_bond_angstrom": 2.282, "share_of_its_oxygens_on_Si": 0.39, "share_of_its_oxygens_on_Hf": 0.56}, "Sm": {"effective_coordination_number": 5.11, "oxygen_bond_angstrom": 2.303, "share_of_its_oxygens_on_Si": 0.39, "share_of_its_oxygens_on_Hf": 0.67}}, "Si_O_Si_bridges": 42, "oxygens_on_one_Si": 12, "O_O_bonds": 0}, "structure_from_the_learned_potentials": {"cell_angstrom": [10.5, 10.5, 30.0], "elements": "O Si O O O Si Si Si Si O O Si O O O O Si O O O O O O Si O Si O O O O O Si O O O O Si O O Si O O Si O Si Si O O O Si Si Si Si O Si Si O Si O O O Si Si O O O O O O O O O O Hf O O O Hf Hf Hf O O O Hf O O O O Hf Hf Hf Hf O Hf Hf O O O O O Hf Hf O O O Hf Hf Hf O O O O O O O Hf O O O O O O O Hf O O Hf Hf Hf O O Hf O O O O Hf O O O O O O Hf Gd O Gd Sm Gd O Sm O O Sm O O Sm O O O O Gd O O", "tags": "10011101111111000001100011010111011110101011100001010001110100000111000122221112212121111111212211222121222122221112111221121212211122112211221211111111111111111111", "positions_angstrom": [[2.354, 10.106, 12.244], [4.524, 10.298, 6.161], [1.972, 4.996, 6.707], [3.376, 0.205, 9.986], [2.255, 5.098, 11.217], [4.332, 2.647, 12.006], [3.104, 3.962, 7.277], [9.669, 6.591, 12.789], [5.674, 7.381, 10.317], [1.226, 8.528, 10.418], [8.116, 6.169, 12.951], [1.248, 8.943, 11.989], [2.79, 2.166, 11.653], [7.236, 4.456, 11.204], [4.598, 0.019, 7.799], [3.506, 0.895, 5.498], [0.924, 6.164, 7.172], [7.426, 4.479, 6.554], [9.435, 8.549, 8.871], [0.045, 5.35, 13.233], [10.302, 9.68, 12.229], [1.912, 10.171, 7.103], [0.801, 6.593, 8.742], [9.848, 1.529, 6.505], [10.191, 7.162, 17.077], [7.068, 4.969, 12.759], [3.828, 8.836, 5.937], [9.315, 1.578, 12.342], [4.62, 3.964, 6.61], [3.98, 3.031, 13.606], [4.383, 6.421, 10.263], [0.02, 7.619, 9.77], [3.237, 8.404, 8.456], [5.488, 1.594, 11.879], [5.715, 5.748, 13.319], [4.078, 7.775, 13.774], [2.334, 0.735, 11.069], [7.57, 10.186, 7.754], [8.32, 1.323, 15.063], [2.565, 8.672, 6.981], [0.81, 0.962, 10.582], [9.697, 3.078, 6.912], [4.466, 2.33, 15.051], [5.972, 7.861, 11.831], [5.596, 7.412, 13.326], [2.15, 1.126, 6.381], [9.974, 0.565, 7.819], [9.91, 5.659, 6.788], [6.497, 2.114, 7.142], [3.552, 5.015, 10.296], [7.138, 0.727, 6.571], [9.915, 0.523, 11.326], [8.919, 4.444, 7.26], [8.658, 4.427, 8.879], [4.135, 9.626, 9.084], [7.262, 4.933, 9.645], [5.42, 8.838, 9.652], [2.598, 7.377, 14.248], [6.092, 4.233, 8.756], [2.08, 8.267, 15.532], [2.488, 2.455, 7.277], [8.942, 10.105, 8.637], [6.124, 3.7, 7.213], [1.508, 7.546, 6.498], [8.492, 1.073, 5.726], [6.942, 6.551, 9.675], [8.815, 0.202, 10.158], [9.853, 7.018, 11.175], [3.309, 4.565, 8.743], [6.03, 0.002, 5.625], [0.724, 1.404, 5.648], [4.542, 3.956, 11.102], [3.634, 2.785, 22.684], [5.384, 3.902, 22.965], [0.137, 5.312, 22.483], [5.377, 5.273, 24.434], [8.296, 5.159, 16.014], [7.136, 10.378, 20.365], [7.001, 5.38, 20.348], [7.137, 1.319, 24.075], [7.135, 0.062, 22.493], [8.584, 1.286, 20.009], [1.883, 0.023, 24.447], [5.422, 2.827, 19.118], [7.131, 8.036, 22.676], [5.779, 6.735, 19.764], [3.353, 1.721, 19.167], [8.983, 9.305, 20.741], [10.351, 8.62, 15.681], [3.731, 0.062, 20.339], [0.056, 5.509, 20.438], [10.196, 1.681, 15.519], [3.622, 5.313, 22.484], [9.074, 2.995, 19.068], [8.888, 3.901, 22.968], [8.881, 5.275, 24.435], [4.026, 4.169, 18.592], [5.445, 6.803, 17.069], [8.889, 0.023, 24.445], [5.384, 0.024, 24.448], [5.382, 9.154, 22.975], [2.104, 3.391, 18.953], [3.631, 0.061, 22.491], [0.694, 7.254, 19.812], [0.136, 2.786, 22.686], [3.628, 6.564, 24.069], [1.885, 3.903, 22.972], [0.069, 0.267, 20.285], [0.136, 0.063, 22.487], [0.13, 8.037, 22.679], [5.388, 2.466, 24.495], [1.877, 7.716, 24.499], [8.938, 4.091, 20.838], [3.322, 1.502, 15.791], [5.599, 1.202, 20.297], [3.636, 1.316, 24.075], [5.002, 3.656, 15.883], [8.692, 6.504, 19.86], [8.503, 9.026, 16.294], [1.887, 2.465, 24.502], [5.382, 7.713, 24.497], [1.854, 9.984, 20.828], [6.505, 1.811, 17.647], [7.129, 6.566, 24.064], [1.941, 4.313, 17.162], [7.127, 5.312, 22.48], [5.301, 8.24, 18.555], [8.882, 9.154, 22.971], [0.136, 1.314, 24.075], [7.245, 3.658, 13.682], [5.016, 9.453, 16.728], [9.682, 8.042, 18.938], [7.138, 2.787, 22.681], [8.878, 7.716, 24.496], [5.638, 3.918, 20.826], [1.722, 4.274, 20.7], [1.88, 9.154, 22.972], [3.63, 8.036, 22.685], [9.421, 2.761, 17.018], [0.675, 10.49, 15.827], [1.881, 5.274, 24.446], [8.886, 2.466, 24.502], [5.36, 9.268, 20.78], [0.13, 6.568, 24.069], [3.847, 5.261, 16.675], [6.553, 8.159, 14.358], [1.801, 4.247, 13.126], [6.809, 0.015, 16.436], [7.242, 3.285, 16.028], [1.619, 7.728, 12.975], [7.28, 1.588, 13.034], [0.512, 2.031, 19.389], [9.764, 7.679, 14.065], [2.976, 10.082, 16.707], [0.056, 9.788, 18.575], [0.59, 3.221, 14.805], [7.387, 7.085, 15.944], [3.549, 9.261, 18.797], [10.44, 4.516, 18.686], [7.236, 4.014, 18.746], [2.55, 5.808, 14.688], [10.476, 4.903, 16.365], [5.812, 1.442, 14.834], [7.04, 9.305, 18.618]]}, "structure_after_r2SCAN": {"cell_angstrom": [10.5, 10.5, 30.0], "elements": "O Si O O O Si Si Si Si O O Si O O O O Si O O O O O O Si O Si O O O O O Si O O O O Si O O Si O O Si O Si Si O O O Si Si Si Si O Si Si O Si O O O Si Si O O O O O O O O O O Hf O O O Hf Hf Hf O O O Hf O O O O Hf Hf Hf Hf O Hf Hf O O O O O Hf Hf O O O Hf Hf Hf O O O O O O O Hf O O O O O O O Hf O O Hf Hf Hf O O Hf O O O O Hf O O O O O O Hf Gd O Gd Sm Gd O Sm O O Sm O O Sm O O O O Gd O O", "tags": "10011101111111000001100011010111011110101011100001010001110100000111000122221112212121111111212211222121222122221112111221121212211122112211221211111111111111111111", "positions_angstrom": [[2.266, 10.244, 12.188], [4.524, 10.298, 6.161], [1.972, 4.996, 6.707], [3.312, 0.171, 9.925], [2.067, 5.361, 10.971], [4.256, 2.674, 11.732], [3.104, 3.962, 7.277], [9.704, 6.485, 12.73], [5.719, 7.4, 10.248], [1.232, 8.508, 10.404], [8.2, 5.925, 12.972], [1.275, 8.963, 11.964], [2.705, 2.287, 11.259], [7.163, 4.505, 11.113], [4.598, 0.019, 7.799], [3.506, 0.895, 5.498], [0.924, 6.164, 7.172], [7.426, 4.479, 6.554], [9.435, 8.549, 8.871], [0.167, 5.339, 13.261], [10.282, 9.624, 12.138], [1.912, 10.171, 7.103], [0.801, 6.593, 8.742], [9.848, 1.529, 6.505], [10.122, 6.736, 16.671], [7.05, 4.834, 12.704], [3.828, 8.836, 5.937], [9.519, 1.523, 12.404], [4.62, 3.964, 6.61], [3.89, 2.735, 13.348], [4.382, 6.522, 10.157], [0.026, 7.593, 9.774], [3.237, 8.404, 8.456], [5.385, 1.688, 11.305], [5.79, 5.681, 13.367], [4.148, 7.768, 13.606], [2.261, 0.779, 10.927], [7.57, 10.186, 7.754], [8.188, 1.021, 14.575], [2.565, 8.672, 6.981], [0.743, 0.914, 10.392], [9.697, 3.078, 6.912], [4.442, 1.929, 14.707], [6.118, 7.716, 11.775], [5.674, 7.345, 13.282], [2.15, 1.126, 6.381], [9.974, 0.565, 7.819], [9.91, 5.659, 6.788], [6.497, 2.114, 7.142], [3.455, 5.193, 10.226], [7.138, 0.727, 6.571], [9.953, 0.48, 11.274], [8.919, 4.444, 7.26], [8.658, 4.427, 8.879], [4.135, 9.626, 9.084], [7.261, 4.98, 9.585], [5.436, 8.902, 9.697], [2.708, 7.256, 14.125], [6.092, 4.233, 8.756], [2.132, 7.935, 15.485], [2.488, 2.455, 7.277], [8.942, 10.105, 8.637], [6.124, 3.7, 7.213], [1.508, 7.546, 6.498], [8.492, 1.073, 5.726], [6.958, 6.596, 9.526], [8.742, 0.23, 10.181], [9.828, 6.92, 11.116], [3.309, 4.565, 8.743], [6.03, 0.002, 5.625], [0.724, 1.404, 5.648], [4.339, 4.203, 11.234], [3.896, 2.23, 22.151], [5.646, 3.347, 22.432], [0.399, 4.757, 21.95], [5.64, 4.718, 23.901], [8.464, 4.706, 15.588], [7.377, 9.854, 19.826], [7.279, 4.797, 19.832], [7.399, 0.764, 23.542], [7.397, -0.492, 21.96], [8.84, 0.708, 19.383], [2.145, -0.532, 23.914], [5.606, 2.279, 18.647], [7.394, 7.481, 22.142], [6.051, 6.152, 19.315], [3.53, 1.093, 18.607], [9.268, 8.778, 20.19], [10.479, 8.455, 15.506], [3.984, -0.469, 19.9], [0.306, 4.884, 19.921], [10.158, 1.354, 14.602], [3.884, 4.758, 21.95], [9.341, 2.421, 18.447], [9.15, 3.346, 22.435], [9.143, 4.721, 23.902], [4.2, 3.608, 18.146], [5.658, 6.397, 16.666], [9.152, -0.532, 23.912], [5.647, -0.531, 23.915], [5.644, 8.599, 22.442], [2.303, 2.852, 18.373], [3.893, -0.494, 21.958], [0.984, 6.62, 19.304], [0.399, 2.231, 22.153], [3.89, 6.009, 23.536], [2.147, 3.348, 22.438], [0.326, -0.273, 19.72], [0.398, -0.491, 21.954], [0.392, 7.483, 22.146], [5.65, 1.911, 23.961], [2.139, 7.161, 23.965], [9.201, 3.478, 20.291], [3.328, 1.179, 15.544], [5.826, 0.65, 19.798], [3.898, 0.762, 23.542], [5.114, 3.204, 15.502], [8.967, 5.938, 19.423], [8.704, 8.868, 16.064], [2.149, 1.911, 23.969], [5.644, 7.159, 23.964], [2.073, 9.531, 20.349], [6.579, 1.307, 17.176], [7.391, 6.012, 23.531], [2.145, 3.877, 16.669], [7.389, 4.757, 21.946], [5.456, 7.718, 18.211], [9.144, 8.599, 22.438], [0.398, 0.76, 23.542], [7.122, 3.393, 13.393], [4.947, 9.049, 16.552], [9.95, 7.472, 18.566], [7.4, 2.232, 22.148], [9.14, 7.161, 23.962], [5.906, 3.363, 20.322], [1.952, 3.65, 20.165], [2.142, 8.599, 22.439], [3.892, 7.482, 22.151], [9.615, 2.28, 16.377], [0.69, 10.303, 15.196], [2.143, 4.719, 23.912], [9.148, 1.912, 23.968], [5.639, 8.738, 20.313], [0.392, 6.013, 23.535], [4.045, 4.879, 16.278], [6.646, 8.122, 14.268], [1.919, 4.196, 12.812], [6.774, -0.506, 15.843], [7.343, 2.866, 15.699], [1.693, 7.771, 12.932], [7.164, 1.316, 12.543], [0.748, 1.443, 18.758], [9.74, 7.647, 13.873], [2.919, 9.822, 16.69], [0.458, 9.178, 18.005], [0.724, 2.932, 14.233], [7.72, 6.715, 15.706], [3.683, 8.602, 18.611], [10.679, 3.934, 18.165], [7.473, 3.445, 18.214], [2.768, 5.65, 14.359], [10.651, 4.488, 15.828], [5.653, 0.96, 14.231], [7.215, 8.717, 18.175]]}, "notes_on_the_results": {"known_limit": "Where our DFT code holds a lanthanide's 4f shell in the core, it uses pslibrary's PAW files with an added f projector. That projector was set by agreement with VASP, so a repeat in VASP isn't wholly independent. "}, "run_times": ["melt and quench of 2 cells with the learned potential PET-MAD, 64 runs (164 atoms): 3,923 to 6,856 s each on 4 vCPUs (AMD EPYC).", "r²SCAN relaxation in VASP, 127 runs (164 atoms): 1,276 to 7,498 s each on 16 vCPUs (AMD EPYC, Intel Xeon).", "HSE06 single point in VASP, 4 runs (164 atoms): 1,474 to 2,266 s each on 16 vCPUs (AMD EPYC)."]}